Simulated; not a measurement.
{"formula": "Mg14FeVO16", "space_group": "P4/mmm", "property": "relaxed structure and formation energy", "method": {"name": "r²SCAN+U (U = 2.5 eV on Fe and 1 eV on V)", "program": "dft", "known_error": "On oxides and halides with a U in our tests, it missed measured formation enthalpies by 0.03 eV per atom and volumes by 1% on average. Its competing phases and elements may have used any of our builds. Put on one zero, their energies agreed within 0.13 meV per atom in nine of ten, but about one magnetic run in fifty ended in another state."}, "notes": ["A learned potential took the relaxation's first steps, and DFT finished it. No distortion of lower symmetry was looked for, except any that an order of spins or orbitals brings, so the crystal may be unstable against one.", "The hull is built from a list of measured and predicted phases of these elements, in the same method. Most of those were relaxed by a learned potential and then loosely by DFT, which in a few left the potential's cell as it was.", "The energies of the metals with a U, and of O₂, F₂ and Cl₂, each have a shift that is fitted to measured formation enthalpies.", "A label such as Mg1 counts that element's sites, in the structure's order.", "The formation energy is relative to hcp Mg, Fe's fitted energy, V's fitted energy and O₂'s fitted energy.", "Our list of phases has no other structure of this formula, so none was compared.", "The relaxed crystal is itself among the listed phases, one from the Materials Project.", "In our tests on oxides, the gap in r²SCAN with a U missed measured ones by 0.5 eV on average, and was about as often too wide as too narrow.", "r²SCAN+U can choose the wrong magnetic order, or give one to a crystal that really has none."], "caution": "Some of these results are doubtful; see the notes after them.", "structure": {"cell": {"a": 8.462, "c": 4.21}, "sites": [["Mg", "2e", 0, 0.5, 0.5], ["Mg", "4k", 0.2494, 0.2494, 0.5], ["Mg", "4l", 0.2526, 0, 0], ["Mg", "4n", 0.2494, 0.5, 0], ["Fe", "1b", 0, 0, 0.5], ["V", "1d", 0.5, 0.5, 0.5], ["O", "1a", 0, 0, 0], ["O", "1c", 0.5, 0.5, 0], ["O", "2f", 0, 0.5, 0], ["O", "4j", 0.2497, 0.2497, 0], ["O", "4m", 0.2556, 0, 0.5], ["O", "4o", 0.2459, 0.5, 0.5]], "relaxed_in": "r²SCAN+U (U = 2.5 eV on Fe and 1 eV on V)", "before_relaxation": {"source": "a calculated one from the Materials Project", "space_group": "P4/mmm", "cell": {"a": 8.556, "c": 4.28}, "sites": [["Mg", "2e", 0, 0.5, 0.5], ["Mg", "4k", 0.25, 0.25, 0.5], ["Mg", "4l", 0.2501, 0, 0], ["Mg", "4n", 0.2487, 0.5, 0], ["Fe", "1b", 0, 0, 0.5], ["V", "1d", 0.5, 0.5, 0.5], ["O", "1a", 0, 0, 0], ["O", "1c", 0.5, 0.5, 0], ["O", "2f", 0, 0.5, 0], ["O", "4j", 0.25, 0.25, 0], ["O", "4m", 0.2539, 0, 0.5], ["O", "4o", 0.2453, 0.5, 0.5]]}}, "values": {"formation_energy_eV_per_atom": -2.882, "energy_above_hull_meV_per_atom": 30, "band_gap_eV": 2.24, "density_g_per_cm3": 3.87, "volume_Å3_per_atom": 9.42, "magnetic_order": "antiferromagnetic", "kind_of_order_is_decided_in_this_method": true, "net_moment_μB_per_formula_unit": 0.0, "dimensions_of_bonding": 3, "is_polar": false, "nearest_neighbours_Å": {"Mg–O": 2.07, "Fe–O": 2.11, "V–O": 2.11}, "neighbours": {"Mg1": "6 O (2 at 2.07, 2 at 2.08 and 2 at 2.11 Å) [MgO₆ octahedron]", "Mg2, Mg3 and Mg4": "6 O at 2.09 to 2.14 Å [MgO₆ octahedron]", "Fe": "6 O (2 at 2.11 and 4 at 2.16 Å) [FeO₆ octahedron]", "V": "6 O (2 at 2.11 and 4 at 2.15 Å) [VO₆ octahedron]", "O1": "2 Fe at 2.11 Å and 4 Mg at 2.14 Å", "O2": "2 V at 2.11 Å and 4 Mg at 2.12 Å", "O3 and O4": "6 Mg at 2.09 to 2.12 Å", "O5": "5 Mg (1 at 2.07 and 4 at 2.11 Å) and 1 Fe at 2.16 Å", "O6": "5 Mg (1 at 2.08, 2 at 2.11 and 2 at 2.12 Å) and 1 V at 2.15 Å"}, "shortest_distances_of_other_pairs_Å": {"Mg–Mg": 2.97, "Mg–Fe": 2.98, "Mg–V": 2.99}, "lowest_mixture_of_other_formulas": [{"formula": "MgO", "space_group": "Fm-3m", "share_of_atoms": 0.875, "formation_energy_eV_per_atom": -3.047, "structure_is_from": "the Materials Project"}, {"formula": "FeV2O4", "space_group": "Fddd", "share_of_atoms": 0.109, "formation_energy_eV_per_atom": -2.248}, {"formula": "Fe", "share_of_atoms": 0.016}], "energy_above_that_mixture_meV_per_atom": 30}, "notes_on_the_results": {"notes": ["Through its 6 O, each Mg shares edges with 10 to 12 Mg, 0 to 2 Fe and 0 to 2 V, and corners with 2 to 6 Mg (Mg–O–Mg 177 to 180°), 0 to 2 Fe and 0 to 2 V. Through its 6 O, Fe shares edges with 12 Mg, and corners with 4 Mg and 2 Fe (Fe–O–Fe 180°). Through its 6 O, V shares edges with 12 Mg, and corners with 4 Mg and 2 V (V–O–V 180°).", "The lowest calculated mixture of competing phases rests on the fitted energy of Fe, with which that metal's compounds are usually off by 0.1 eV for each of its atoms, and seldom by over 0.3. Alloys and other metal-rich compounds of Fe are left out in r²SCAN+U, and one of them might lower the mixture.", "Occupations of the d shells' natural orbitals, out of 1 for each spin, with U = 2.5 eV on Fe and 1 eV on V: Fe, majority 1.00 × 4, 0.99 and minority 0.99, 0.14, 0.10, 0.04 × 2; V, majority 0.99 × 3, 0.16 × 2 and minority 0.14, 0.13, 0.06 × 2, 0.05.", "The electrons with a U may settle in several states, and this is the lowest that a search found in this cell.", "Whether the band gap is direct is left open, since the calculated cell, of 64 atoms, is nearly 32 copies of a smaller one, whose bands it folds together."]}, "run_times": {"relaxation_and_ground_state": ["The learned potential PET-OMat, first guess at the structure, which DFT may not use (32 atoms): 12 s on 4 vCPUs (AMD EPYC).", "r²SCAN+U single point, 6 runs (32 atoms): from 15 s (32 k-points, light settings) to 29 s (32 k-points, spin-polarised) on 4 vCPUs (Intel Xeon), summing to 2.2 min.", "r²SCAN+U single point, 10 runs (spin-polarised): from 9 s (64 atoms, 16 k-points, light settings) to 32 s (64 atoms, 5×5×5 k-mesh) on 16 vCPUs, summing to 2.9 min.", "r²SCAN+U search for the lowest filling of the orbitals, 2 runs (spin-polarised, light settings): 47 s (64 atoms, 4 k-points) and 89 s (32 atoms, 8 k-points) on 4 vCPUs (Intel Xeon).", "r²SCAN+U relaxation, 2 runs (spin-polarised, 5 steps): 17 s (32 atoms, 32 k-points) and 40 s (64 atoms, 5×5×5 k-mesh) on 16 vCPUs.", "r²SCAN+U single point (32 atoms, 32 k-points, spin-polarised): 58 s on 4 vCPUs (Intel Xeon).", "r²SCAN+U single point with band energies, 3 runs (64 atoms, 5×5×5 k-mesh, spin-polarised): from 55 s (bands at 40 k-points) to 3.5 min (bands at 52 k-points) on 16 vCPUs, summing to 5.4 min.", "Together these used 2.8 vCPU-hours."]}}